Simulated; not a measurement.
{"formula": "TiTaPt2", "space_group": "Cmmm", "property": "magnetic moments under pressure", "method": {"name": "r²SCAN, from cells of slightly less and more volume with the shape and atoms relaxed, at 0 K", "program": "dft", "known_error": "In our tests of r²SCAN on three strongly magnetic metals, the net moment's fall with pressure was within 12% of the measured one in two of them, but three times too small in YFe₂, and in 29 crystals whose d ln m/d ln V was 1 or more, another meta-GGA found no magnetic order in half, and typically differed by a factor of two in the rest."}, "notes": ["The values leave out spin–orbit coupling.", "The remaining notes are on the crystal's structure and ground state.", "r²SCAN can give a metal moments that are too large, or that the real one lacks, and can choose the wrong order."], "values": {"log_moment_slope_with_log_volume": 1.79, "hydrostatic_bulk_modulus_GPa": 236}, "structure": {"cell": {"a": 5.607, "b": 8.02, "c": 2.804}, "sites": [["Ti", "2a", 0, 0, 0], ["Ta", "2b", 0.5, 0, 0], ["Pt", "4f", 0.25, 0.25, 0.5]], "relaxed_in": "r²SCAN", "starting_structure": "a calculated one from the Alexandria database"}, "ground_state": {"method": "r²SCAN", "program": "dft", "energy_above_hull_meV_per_atom": 19, "magnetic_order": "antiferromagnetic"}, "notes_on_the_results": {"notes": ["With 2% less and more volume (steps of 0.02 in ln V), and the shape and atoms relaxed, in the same magnetic order, the pressure changes by +4.94 and −4.50 GPa, which is a bulk modulus of 236 GPa. Each 1% of volume changes a by 0.38%, b by 0.27% and c by 0.35%.", "The integral of the spin density's size, which is 0.22 μB per atom, changes by −3.62% when squeezed and by +3.53% when stretched, so d ln m/d ln V is 1.79."]}, "run_times": {"this_property": ["r²SCAN relaxation in a fixed cell, 7 runs (8 atoms, 704 k-points, spin-polarised, 1 step): 15 to 51 s each on 16 vCPUs, summing to 3.5 min."]}}